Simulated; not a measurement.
{"formula": "Pd5CuAg4", "space_group": "P4/mmm", "property": "optical response and colour of a metal", "method": {"name": "r²SCAN", "program": "dft", "known_error": "In our tests on 21 metals, its reflectance near 633 nm missed the measured one by 4 percentage points in the median, but by 19 to 28 in copper, TiN and AuAl₂, and in an earlier test by 38 in VN."}, "notes": ["The spectrum is that of independent particles, without local fields or spin–orbit coupling. The free electrons' damping isn't calculated, but taken as 0.1 eV. The transitions between bands are smeared by 0.1 eV, and their lifetimes, which would smooth peaks and dips, are left out.", "A reflectance is a flat surface's at normal incidence, and the colour is that of its mirror reflection in daylight. They and ε are means over polarisations. The film is free-standing and has that mean ε, and the sunlight is AM1.5G. The sphere is far smaller than the wavelength, and a value for a range is a mean over photon energy.", "r²SCAN puts the filled d bands of Ag too high, so any transitions from them begin too low, in a true metal by some tenths of an eV.", "The lowest plasmon is taken as the first energy at which ε₁ rises through zero with an ε₂ under 2, or under 5 if that zero is sharp."], "structure": {"cell": {"a": 2.816, "c": 19.476}, "sites": [["Pd", "1a", 0, 0, 0], ["Pd", "2g", 0, 0, 0.207], ["Pd", "2g", 0, 0, 0.4145], ["Cu", "1d", 0.5, 0.5, 0.5], ["Ag", "2h", 0.5, 0.5, 0.1035], ["Ag", "2h", 0.5, 0.5, 0.3105]], "relaxed_in": "r²SCAN", "starting_structure": "a calculated one from the Alexandria database"}, "values": {"unscreened_plasma_energy_of_free_electrons_eV": 6.62, "least_unscreened_plasma_energy_over_polarisations_eV": 5.91, "polarisation_of_plasmon_and_onset": "across c", "lowest_plasmon_eV": null, "interband_onset_eV": null, "reflectance_percent": {"450 nm": 50, "550 nm": 56, "633 nm": 60, "650 nm": 61}, "permittivity_at_633_nm": {"ε1": -7.0, "ε2": 14}, "interband_ε2": {"0.5 eV": 11, "0.75 eV": 14, "1 eV": 19, "1.25 eV": 18, "1.5 eV": 17, "2 eV": 14, "3 eV": 10, "5 eV": 4.7}, "plasmonic_quality_−ε1/ε2_at_633_nm": 0.48, "colour_CIELAB": {"L*": 80, "a*": 1, "b*": 6, "C*": 6}, "sunlight_absorbed_by_an_opaque_piece_percent": 34, "daylight_through_a_10_nm_film_percent": 32, "width_of_hyperbolic_range_eV": 0.0, "absorption_of_a_small_sphere_in_water_um2_per_um3": {"400 to 700 nm": 22, "700 to 1350 nm": 5.8}, "mean_interband_ε2_from_800_to_2500_nm": 16}, "ground_state": {"method": "r²SCAN", "program": "dft", "energy_above_hull_meV_per_atom": 15, "magnetic_order": "none"}, "notes_on_the_results": {"notes": ["The free electrons' plasma energy is 6.62 eV (7.0 across c and 5.9 along c). The plasmon is given for light polarised across c, where the crystal conducts best. That polarisation's ε₁ first rises through zero at 6.93 eV, but with an ε₂ of 2.4 that is too damped to count as a plasmon. With such a loss a zero counts only if its width is under a fifth of its energy, and this one's width is 6.44 eV. That polarisation has no plasmon up to 24 eV.", "Up to 8 eV, the mean ε₂ of the transitions between bands has a local peak of 19 at 1.1 eV. For light polarised across c, the ε₂ of the transitions between bands is already over 1 at 0.3 eV, the lowest energy that is looked at, so no onset is given.", "The absorption of a small sphere of it in water has no strong, clear peak between 0.5 and 5 eV, but rises to 99 μm² per μm³ by 5 eV. The sphere's plasmon needs ε₁ near −3.5 and a small ε₂.", "From 6.93 eV to 7.02 eV, ε₁ is negative for one polarisation and positive for another. But to count as hyperbolic it has to be larger in size than ε₂ in both, and no such range is 0.05 eV wide. Within that stretch it comes nearest at 6.98 eV, where ε is 0.04 + 2.4i across c and −0.04 + 2.3i along c."]}, "run_times": {"this_property": ["r²SCAN single point with independent-particle optics (10 atoms, 484 k-points, 242-point k-mesh for the optics, 170 bands, k·p interpolation between the k-points): 4.5 min on 4 vCPUs (Intel Xeon)."]}}